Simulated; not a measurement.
{"material": "amorphous Ge₂₂Sb₂₂Se₅₆", "nominal_atomic_percent": {"Ge": 22.0, "Sb": 22.0, "Se": 56.0}, "how_its_cells_were_made": "A learned potential (a NEP) cooled 6 melts of about 100 atoms (starting temperature 1200 K) at 0.7 K/ps, under 0.3 GPa, and another, PET-MAD, annealed them. VASP, in r²SCAN+rVV10 without spin, then relaxed each glass's atoms and volume at 0 K. The melts were cooled under a load, which was chosen to bring six trial glasses near their measured densities. So fast a quench leaves more disorder than a real glass has, and the composition may really crystallise or unmix.", "cell": "Number 4 of 6. One cell's values scatter about the glass's.", "atoms_in_the_cell": {"Ge": 22, "Sb": 22, "Se": 56}, "structure": {"method": "A learned potential's quench, last relaxed in r²SCAN+rVV10 by our DFT code.", "cubic_cell_side_angstrom": 14.448, "positions_angstrom": {"Ge": [[3.15, 4.3, 12.98], [1.13, 12.76, 9.57], [10.38, 2.9, 14.05], [8.43, 13.46, 2.68], [8.96, 10.68, 8.84], [3.45, 9.69, 12.37], [14.37, 6.25, 7.06], [10.42, 6.43, 1.04], [13.94, 10.26, 4.73], [9.71, 1.2, 12.33], [6.18, 5.03, 6.53], [11.91, 5.6, 9.55], [10.98, 13.65, 9.1], [3.47, 1.08, 11.54], [6.97, 11.84, 11.59], [3.45, 2.74, 9.65], [9.13, 1.36, 2.87], [13.04, 2.12, 9.5], [9.7, 12.23, 13.94], [5.34, 2.44, 8.02], [11.52, 14.12, 11.45], [4.35, 6.71, 0.82]], "Sb": [[1.72, 7.27, 0.4], [13.32, 7.01, 2.97], [6.3, 9.91, 0.54], [11.11, 8.18, 11.46], [5.05, 7.69, 3.24], [8.76, 7.17, 5.86], [5.43, 10.93, 7.98], [2.08, 4.64, 3.55], [13.4, 11.14, 1.6], [0.73, 12.79, 14.36], [9.55, 8.71, 3.55], [2.41, 1.08, 1.77], [4.23, 8.45, 7.02], [1.75, 13.6, 5.51], [5.54, 13.78, 4.5], [13.14, 10.29, 8.34], [6.61, 3.02, 12.74], [3.11, 10.74, 9.74], [12.97, 2.68, 2.61], [8.3, 0.88, 6.38], [7.35, 9.59, 5.28], [0.19, 2.56, 7.34]], "Se": [[8.33, 14.11, 13.59], [14.33, 10.76, 10.58], [2.84, 13.04, 1.38], [12.75, 12.15, 3.95], [8.56, 12.97, 5.05], [0.06, 0.5, 2.72], [1.91, 6.25, 12.48], [11.93, 8.21, 0.84], [4.4, 3.59, 6.09], [12.54, 8.38, 5.16], [14.29, 4.9, 4.84], [5.23, 0.91, 13.21], [13.71, 0.51, 11.17], [1.32, 10.4, 13.54], [5.78, 6.71, 8.15], [2.7, 7.05, 4.22], [0.83, 10.77, 6.61], [12.13, 4.98, 7.31], [5.78, 7.68, 13.62], [1.32, 4.61, 8.34], [2.5, 8.32, 8.94], [8.65, 13.06, 8.89], [12.56, 12.76, 7.61], [7.03, 9.7, 9.87], [6.21, 13.15, 1.94], [2.61, 13.33, 11.59], [3.4, 1.0, 4.23], [9.92, 11.81, 1.82], [11.18, 1.36, 4.07], [4.13, 9.81, 2.03], [8.6, 10.41, 12.89], [1.76, 2.41, 12.77], [13.3, 7.41, 10.29], [8.29, 7.37, 1.66], [10.29, 5.22, 13.42], [4.48, 4.32, 0.52], [10.88, 10.54, 10.2], [2.13, 0.73, 7.72], [11.27, 5.31, 2.98], [9.6, 10.06, 6.68], [8.19, 2.16, 10.79], [0.8, 4.92, 1.28], [9.76, 6.6, 9.93], [12.4, 1.88, 0.22], [12.49, 3.84, 11.04], [5.95, 0.2, 7.39], [4.83, 4.27, 11.16], [3.75, 11.96, 5.47], [11.9, 12.43, 13.09], [8.71, 3.06, 1.3], [7.49, 3.62, 7.97], [10.95, 1.49, 8.46], [0.84, 9.82, 2.82], [7.23, 5.51, 4.5], [5.03, 11.44, 13.26], [7.28, 2.01, 4.27]]}}, "density": {"method": "The volume that VASP's r²SCAN+rVV10 gave after the learned potential's quench.", "known_error": "It was about 4% under the measured density in 32 chalcogenide glasses and films.", "g_per_cm3": 4.79}, "thermal_conductivity": {"method": "Calculated by the harmonic theory of Allen and Feldman, in r²SCAN+rVV10 without spin, by our plane-wave PAW DFT code. That relaxed the cell's atoms again at its volume, to 0.003 eV/Å, and found its force constants by perturbation theory, at 300 eV and Γ. They were interpolated to 4×4×4 wavevectors, with the long-ranged forces of the Born charges. A mode's diffusivity sums its couplings to the others by the heat flux, and we gave that sum's delta function a Gaussian's standard deviation of 0.37 meV, which is four spacings of the lower half of the modes. The modes have Bose–Einstein statistics, and the structure is frozen at every temperature. Anharmonicity, the long free paths of sound waves, any electrons' heat and a film's interfaces are left out.", "known_error": "It usually reads low, and it failed its check on changes. For about 35 chalcogenide glasses and films at room temperature, it gave a median of about 0.75 of the measured value, and 0.6 to 1.15 for eight in ten. Most bulk selenides read about 0.7, as did Ge₂Sb₂Te₅, the best-measured film, while one laboratory's films and two Te-rich glasses mostly read high. It followed the changes among bulk Ge–Ga–Se glasses, but among like tellurides it did worse than assuming none. Other temperatures are unchecked, and many such glasses soften or crystallise below 600 K.", "at_300_k_w_per_m_k": 0.155, "along_x_y_and_z_at_300_k_w_per_m_k": [0.143, 0.166, 0.158], "by_temperature_w_per_m_k": {"100 K": 0.14, "150 K": 0.149, "200 K": 0.152, "250 K": 0.154, "300 K": 0.155, "400 K": 0.156, "500 K": 0.157, "600 K": 0.157}}, "dielectric_response": {"method": "Perturbation theory in r²SCAN+rVV10 by our DFT code, on one shifted k-point, with the ions' part from the harmonic modes at Γ. One soft mode can dominate that part in a cell.", "known_error": "These weren't checked against measurements, and defect levels in a quenched cell's gap can inflate them. In 99 chalcogenide cells the electronic constant was a median 6% above that of a method in VASP, and the static one 9%.", "electronic_dielectric_constant": 9.46, "static_dielectric_constant": 17.2, "mean_born_charges_e": {"Ge": 2.27, "Sb": 2.32, "Se": -1.8}}, "run_times": ["r²SCAN+rVV10 relaxation, perturbation theory with a field and Allen–Feldman sums in our DFT code (100 atoms): 1,009 s on 16 vCPUs (AMD EPYC)."]}